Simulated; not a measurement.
{"formula": "K2Nd2PaSe6", "space_group": "C2/m", "property": "band gap", "method": {"name": "HSE06, without phonons or spin–orbit coupling", "program": "our DFT code", "known_error": "We have no test on such magnets, and in our tests on four magnetic dioxides of actinides HSE06 missed the measured gap by 0.3 eV on average."}, "notes": ["Real 4f levels can lie within the gap, and absorb light below it.", "HSE06 with spin–orbit coupling isn't set up here for magnets.", "Spin–orbit coupling, which is left out, splits a partly filled f shell, and may change this gap markedly.", "Coordinates of k are in the reciprocal axes of the conventional cell.", "The remaining notes are on the crystal's structure and ground state.", "Few compounds of Pa have been made, so a missing competing phase is likelier than usual.", "Nd is calculated as trivalent, with its 4f electrons held in the core, so their moment and levels are left out. Its PAW file is pslibrary's, regenerated with an added f projector that was set by agreement with VASP.", "A partly filled 5f shell has several states in r²SCAN, and a calculation can end in one that is up to 0.1 eV per atom above the lowest, with another gap and another ranking of the magnetic orders.", "r²SCAN puts the filled 5f levels of protactinium too high and the empty ones too low, so the real gap may be much wider than r²SCAN's.", "The ground state's values with spin–orbit coupling are our DFT code's without it, plus the changes that VASP finds in r²SCAN, since our DFT code can't add it with our PAW files that hold 4f electrons in the core.", "r²SCAN+rVV10 can choose the wrong magnetic order, or give one to a crystal that really has none."], "caution": "The crystal's structure or ground state is in some doubt; see the notes after the results.", "structure": {"cell": {"a": 7.398, "b": 12.747, "c": 8.037, "beta": 108.1}, "sites": [["K", "4g", 0, 0.1692, 0], ["Nd", "4h", 0, 0.334, 0.5], ["Pa", "2c", 0, 0, 0.5], ["Se", "4i", 0.2515, 0, 0.2913], ["Se", "8j", 0.2323, 0.1624, 0.7091]], "relaxed_in": "r²SCAN+rVV10", "starting_structure": "a calculated one from the Alexandria database"}, "values": {"band_gap_eV": 2.01, "gap_type": "direct", "valence_top_at": "zone-boundary point k = (0, 1, 0)", "conduction_bottom_at": "zone-boundary point k = (0, 1, 0)", "least_direct_gap_eV": 2.01, "band_gap_with_spin_orbit_eV": null}, "ground_state": {"method": "r²SCAN+rVV10", "program": "our DFT code", "energy_above_hull_meV_per_atom": 23, "band_gap_eV": 0.68, "band_gap_with_spin_orbit_eV": 0.59, "magnetic_order_without_4f_moments": "ferromagnetic", "kind_of_order_is_decided_in_this_method": false}, "notes_on_the_results": {"notes": ["Both edges belong to the majority spin.", "The remaining notes are on the crystal's structure and ground state.", "The ground state's moments on protactinium are the spins alone, without the orbital moments that spin–orbit coupling brings. The real moments on protactinium, and their order, may be quite different, or they may vanish.", "The magnetic order is undecided, since the lowest states are too close to rank with confidence."]}, "run_times": {"this_property": ["Our DFT code, HSE06 single point with band energies, 2 runs (11 atoms, 3×3×3 k-mesh, bands at 6 k-points, spin-polarised): 8.3 to 8.8 min each on 16 vCPUs (Intel Xeon).", "Our DFT code, PBEsol+U single point, 2 runs (11 atoms, 8 k-points, spin-polarised): 13 s to 2.6 min each on 4 vCPUs (Intel Xeon).", "Our DFT code, PBEsol+U search for the lowest filling of the orbitals (11 atoms, 8 k-points, spin-polarised, light settings): 24 s on 4 vCPUs (Intel Xeon).", "Together these used 4.8 vCPU-hours."]}}